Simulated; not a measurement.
{"formula": "Zr2IrGa2", "space_group": "P4/mnc", "property": "Bader charges", "method": {"name": "r²SCAN, with Bader's analysis of the density", "program": "our DFT code", "known_error": "In our tests on over 100 crystals, our DFT code's and VASP's mean charges of an element differed by 0.01 e in the median, and by about 0.3 e at most, in perchlorates, where our DFT code's match a calculation with all the electrons."}, "notes": ["A Bader charge is not an oxidation state: in a salt it's usually smaller, and in an alloy it also counts how the atoms share the space.", "Our own script averages the atoms' charges, and gives any maximum of the density on a bond between two like atoms of a non-metal or metalloid to those atoms.", "Electrons between the atoms, as in an electride, count as an atom's unless the density has a maximum there.", "The values leave out spin–orbit coupling."], "values": {"mean_charges_e": {"Zr": 1.51, "Ir": -1.57, "Ga": -0.73}, "mean_basin_volumes_Å3": {"Zr": 14.5, "Ir": 24.7, "Ga": 17.0}}, "structure": {"cell": {"a": 6.628, "c": 7.989}, "sites": [["Zr", "8h", 0.1705, 0.3251, 0], ["Ir", "4e", 0, 0, 0.2962], ["Ga", "8g", 0.1335, 0.6335, 0.25]], "relaxed_in": "r²SCAN", "starting_structure": "a calculated one from the Alexandria database"}, "ground_state": {"method": "r²SCAN", "program": "our DFT code", "energy_above_hull_meV_per_atom": 17, "magnetic_order": "none"}, "run_times": {"this_property": ["Our DFT code, r²SCAN single point with Bader charges (20 atoms, 256 k-points): 23 s on 16 vCPUs (AMD EPYC)."]}}